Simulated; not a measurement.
{"formula": "MgIrF6", "space_group": "R-3", "property": "surface energy and band edges", "of": {"face": "(1 0 -1 1)", "terminations": ["Mg, with F at 0.50 Å beneath it as cut", "F, with F at 0.56 Å, F at 1.11 Å and Ir at 1.58 Å beneath it as cut"]}, "method": {"name": "r²SCAN on a slab", "program": "dft"}, "notes": ["The cut breaks 12.5 Mg–F (1.98 Å) bonds per nm², for the two new faces together.", "The slab's two sides differ, so its energy and stress are their means, and any pair of numbers is in the order of the terminations.", "The slab is bare and stoichiometric. A learned potential (PET-OMat) chose its cut and starting positions, from which r²SCAN relaxed it, with its middle held.", "The values leave out spin–orbit coupling.", "The remaining notes are on the crystal's structure and ground state.", "With spin–orbit coupling a gap in r²SCAN is usually too narrow, so it needn't be nearer the real one than the gap without.", "The magnetic orders were compared without spin–orbit coupling, which is strong on Ir, and can change which is lowest.", "r²SCAN can choose the wrong magnetic order, or give one to a crystal that really has none."], "caution": "Some of these results are doubtful; see the notes after them.", "structure": {"cell": {"a": 5.025, "c": 13.673}, "sites": [["Mg", "3a", 0, 0, 0], ["Ir", "3b", 0, 0, 0.5], ["F", "18f", 0.0059, 0.3696, 0.2498]], "relaxed_in": "r²SCAN", "starting_structure": "a calculated one, made by putting other elements into a structure from the Materials Project or the Crystallography Open Database and relaxing it with the learned potential PET-OMat", "slab": {"atoms": 24, "thickness_A": 12.4, "surface_cell": {"a": 5.03, "b": 5.4, "gamma": 117.7}}}, "values": {"mean_surface_energy_J_per_m2": null, "ionisation_energy_eV": null, "electron_affinity_eV": null}, "ground_state": {"method": "r²SCAN", "program": "dft", "energy_above_hull_meV_per_atom": 0, "magnetic_order": "ferromagnetic", "kind_of_order_is_decided_in_this_method": false}, "notes_on_the_results": {"notes": ["Those differ slightly, which adds to the error of any difference between the runs, and can by itself fail a check.", "More than 3.5 Å below the face, neighbouring atoms move 1.0 Å against each other as the slab relaxes, so it may no longer be a piece of this crystal. So its figures are unreliable, and none is given as a value.", "The remaining notes are on the crystal's structure and ground state.", "The magnetic order is undecided, since the lowest states are too close to rank with confidence.", "The gap depends on the order: in r²SCAN and on the same k-points, another state, with opposed spins and no net moment, has a gap that is 0.06 eV wider.", "Without a U, the gap in r²SCAN of a compound with moments on an open d shell can be several times too narrow.", "Spin–orbit coupling takes the ground state's largest spin moment from 0.52 to 0.31 μB."], "on_the_method": {"known_error": "None applies, since it gives no value."}}, "run_times": {"this_property": ["The learned potential PET-OMat, first guess at the structure, which DFT may not use (8 atoms): 12 s on 4 vCPUs (AMD EPYC).", "The learned potential PET-OMat, screening and relaxations of candidate slabs, 3 runs (at most 96 atoms): from 96 s (1 face) to 11 min (14 faces) on 16 vCPUs (AMD EPYC), summing to 14 min.", "r²SCAN relaxation in a fixed cell, 12 runs (spin-polarised, cell with vacuum): from 37 s (24 atoms, 64 k-points, 4 steps) to 5.2 min (80 atoms, 40 k-points, 4 steps) on 16 vCPUs, summing to 25 min.", "r²SCAN single point, 20 runs (spin-polarised): from 20 s (16 atoms, 216 k-points) to 6.9 min (80 atoms, 77 k-points, cell with vacuum) on 16 vCPUs (AMD EPYC), summing to 39 min.", "r²SCAN single point, 3 runs (spin-polarised): from 22 s (8 atoms, 288 k-points) to 31 s (24 atoms, 16 k-points, cell with vacuum) on 4 vCPUs (AMD EPYC), summing to 79 s.", "r²SCAN single point with band energies, 3 runs (spin-polarised, cell with vacuum): from 3.5 min (40 atoms, 110 k-points, bands at 38 k-points) to 7.7 min (80 atoms, 77 k-points, bands at 29 k-points) on 16 vCPUs (AMD EPYC), summing to 15 min.", "r²SCAN single point with band energies, 2 runs (8 atoms, bands at 1 k-point, spin-polarised): 6 s (4×4×4 k-mesh) and 10 s (6×6×6 k-mesh) on 4 vCPUs (AMD EPYC).", "HSE06 single point with band energies (8 atoms, 4×4×4 k-mesh, bands at 2 k-points, spin-polarised): 20 s on 16 vCPUs (AMD EPYC).", "HSE06 single point, 4 runs (spin-polarised, cell with vacuum): from 3.0 min (24 atoms, 16 k-points) to 9.7 min (48 atoms, 12 k-points) on 16 vCPUs (AMD EPYC), summing to 20 min.", "r²SCAN single point (40 atoms, 36 k-points, spin-polarised, cell with vacuum): 10 min on 16 vCPUs (AMD EPYC).", "r²SCAN relaxation in a fixed cell (24 atoms, 25 k-points, spin-polarised, cell with vacuum, 6 steps): 4.8 min on 16 vCPUs (AMD EPYC).", "Together these used 35 vCPU-hours.", "These runs were for 5 cuts of its faces together."]}}